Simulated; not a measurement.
{"formula": "Ni14AlAs", "space_group": "P4/mmm", "property": "orbital make-up of the electronic states", "method": {"name": "r²SCAN, with Löwdin's projections of the states", "program": "our DFT code", "known_error": "In our tests on 61 crystals, our DFT code and VASP agreed within 0.05 eV on a centre and 1 point on a share nine times in ten, but another choice of orbitals often changes a share by 10 to 60% of itself, and typically moves a centre by 0.1 eV, or by 0.3 for an early metal's d and 0.7 for a metal's p."}, "notes": ["Our DFT code projects the states on free atoms' orbitals, made orthogonal by Löwdin's method, and our own script averages over energy, so counts and shares are approximate.", "A shell's centre is the mean energy of the middle 80% of its filled states, over all its element's atoms, and its marks are the means around their 10% and 90% points. Its count includes its share of the bonds, so a formally empty shell has one too.", "Energies are from the Fermi level, and states are counted down to −12 eV, or −17 for Al 3p, As 4s and As 4p. A shell may have gaps between its marks, so its centre is a mean and needn't be a level. Weight in a distant band can pull a mark far out, and the centre too.", "Densities of states are of both spins, and are converged to about 5%, except beside narrow peaks and in dips. Those at the Fermi level are averaged over about 0.1 eV, so beside a steep edge they take in its tail.", "The rest of the states lies in shells that aren't named, such as most elements' outer s, or in no orbital, as between the atoms. Most metals' empty p shells aren't projected on, so their neighbours' counts and shares take in part of that weight.", "The remaining notes are on the crystal's structure and ground state.", "r²SCAN can give a metal moments that are too large, or that the real one lacks, and can choose the wrong order."], "caution": "The crystal's structure or ground state is in some doubt; see the notes after the results.", "values": {"filled_shells": {"Ni 3d": {"electrons_per_atom": 8.8, "centre_eV": -2.28, "lower_mark_eV": -4.3, "upper_mark_eV": -0.8}, "Al 3p": {"electrons_per_atom": 2.5, "centre_eV": -4.44, "lower_mark_eV": -7.6, "upper_mark_eV": -1.6}, "As 4s": {"electrons_per_atom": 1.7, "centre_eV": -12.72, "lower_mark_eV": -13.7, "upper_mark_eV": -5.0}, "As 4p": {"electrons_per_atom": 3.7, "centre_eV": -5.82, "lower_mark_eV": -8.1, "upper_mark_eV": -2.4}}, "states_at_the_fermi_level_per_eV_per_atom": 1.19, "mean_states_per_eV_per_atom_in_ranges_from_the_fermi_level": {"−1.5 to 0 eV": 1.67, "−0.3 to 0 eV": 0.99, "0 to 0.3 eV": 1.2, "0 to 1.5 eV": 0.57}, "shares_at_the_fermi_level_percent": {"Ni 3d": 92, "As 4p": 1, "Al 3p": 1, "the rest": 5}, "states_at_the_fermi_level_per_eV_per_atom_of_its_element": {"Ni 3d": 1.25, "Al 3p": 0.18, "As 4s": 0.064, "As 4p": 0.24}}, "structure": {"cell": {"a": 4.974, "c": 6.997}, "sites": [["Ni", "1a", 0, 0, 0], ["Ni", "1c", 0.5, 0.5, 0], ["Ni", "2e", 0, 0.5, 0.5], ["Ni", "2f", 0, 0.5, 0], ["Ni", "8r", 0.2497, 0.2497, 0.2452], ["Al", "1b", 0, 0, 0.5], ["As", "1d", 0.5, 0.5, 0.5]], "relaxed_in": "r²SCAN", "starting_structure": "a calculated one from the Alexandria database"}, "ground_state": {"method": "r²SCAN", "program": "our DFT code", "energy_above_hull_meV_per_atom": 50, "magnetic_order": "ferromagnetic", "kind_of_order_is_decided_in_this_method": false}, "notes_on_the_results": {"notes": ["Within 1.5 eV of the Fermi level the density of states, per eV and atom and averaged over about 0.1 eV, is highest (2.82) at −1.15 eV. Within 1.5 eV of the Fermi level it is lowest (0.31) at the upper end of that range.", "The remaining notes are on the crystal's structure and ground state.", "The magnetic order is undecided, since the lowest states are too close to rank with confidence."]}, "run_times": {"this_property": ["Our DFT code, r²SCAN single point with density of states (16 atoms, 245 k-points, 1,690-point k-mesh for the density of states, spin-polarised): 66 s on 16 vCPUs (AMD EPYC)."]}}